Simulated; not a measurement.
{"title": "The residual resistivity of RuAl (CsCl type) with Si on sites of Al, 25.0 for each 100 of all its sites, which is 50% of its Al sites", "composition, at.%": {"Ru": 50.0, "Al": 25.0, "Si": 25.0}, "the perfect crystal": "RuAl (CsCl type), Pm-3m (221)", "series": ["The residual resistivity of RuAl (CsCl type) with Si on sites of Al", "The residual resistivity of RuAl (CsCl type) with defects, about 25 for each 100 of all the crystal's sites", "The residual resistivity of aluminides with Si on sites of Al, about 25 for each 100 of all the crystal's sites"], "method": "The Kubo–Greenwood formula, summed by our own script on the levels and velocities of plane-wave PAW DFT in VASP 6.6.1, in r²SCAN, PBEsol and LDA, all on structures that PBEsol relaxed at 400 eV on 2×2×2 k-points. Each method has one self-consistent run on each cell, on 8 other inequivalent k-points, at 400 eV, with a Gaussian smearing of 0.1 eV and the PBE PAW datasets Al, Si and Ru. The runs have no spin, and no moments were tried. A periodic cell conducts perfectly by itself, so each one's conductivity, as a mean over directions, was summed with an added scattering rate η of 0.1 to 0.5 eV (a Lorentzian's half width), and fitted to 1/(ρ + aη) + cη. The result is the cells' mean ρ, and the extrapolation is our own. The atoms are at rest, so it leaves out phonons, as well as grain boundaries, surfaces, spin–orbit coupling and localisation beyond the cell.", "structures found by": "Three supercells of different shapes each had 106 Ru and 106 Al sites. In each, 53 random Al atoms were replaced by Si. Each cell was shaken and relaxed on the learned potential PET-MAD, and PBEsol then relaxed its atoms and its cell. The disorder is frozen in, and wasn't annealed. We didn't calculate whether the crystal would hold so much, or would hold it in this form, so a real film may instead have other defects, clusters or a second phase.", "our tests": "We compared about 680 of our results with about 3 defects for each 100 sites, in PBEsol, with the dilute limit by another method and program, which they needn't match exactly. In hosts with ample carriers, about 530 defects with no spin gave a median of 0.99 times that limit, with four fifths between 0.78 and 1.22 times, and all between 0.3 and 2.5. Another 70 weak scatterers, whose limit is under 5 µΩ·cm, gave 0.8 to 2.3 times, and 34 that were run with spin 0.2 to 1.9. In semimetals and other hosts with few carriers, 46 gave 0.1 to 3.3 times. That leaves out the cases that we call unresolved and ten whose guests lay in another place, and no larger amount was compared. The functionals share these errors, so their spread is no bound on them.", "lab check": "This method narrowly passed its lab check on crystals. r²SCAN (or PBEsol, for three with moments) was off by a factor of 1.32 on average, where our limit for passing is 1.35, against the measured residual resistivities of 21 crystals with 2 to 26% of vacancies or solutes. It gave 0.6 to 1.3 times the measured value, but 3.5 times for one nitride whose perfect crystal is unstable. It put in the right order all ten pairs that differ only in amount, and whose measured values differ by over 20%. None had interstitials or exchanged atoms, and none was of NiAl, TiN, Ru, Mo, Rh or Ir.", "results": {"r²SCAN": {"the residual resistivity, in µΩ·cm": 7.6, "the same from each cell alone, µΩ·cm": [7.8, 7.6, 7.5], "the same from η of 0.2 to 0.6 eV, µΩ·cm": 8.5, "the same for the perfect crystal, which should give zero, µΩ·cm": 0.2, "states at the Fermi level, per eV and atom": 0.4, "the perfect crystal's states there": 0.78}, "PBEsol": {"the residual resistivity, in µΩ·cm": 8.2, "the same from each cell alone, µΩ·cm": [9.3, 7.2, 8.0], "the same from η of 0.2 to 0.6 eV, µΩ·cm": 9.3, "the same for the perfect crystal, which should give zero, µΩ·cm": 0.2, "states at the Fermi level, per eV and atom": 0.44, "the perfect crystal's states there": 0.81}, "LDA": {"the residual resistivity, in µΩ·cm": 8.2, "the same from each cell alone, µΩ·cm": [9.4, 7.3, 8.0], "the same from η of 0.2 to 0.6 eV, µΩ·cm": 9.5, "the same for the perfect crystal, which should give zero, µΩ·cm": 0.2, "states at the Fermi level, per eV and atom": 0.44, "the perfect crystal's states there": 0.81}}, "the methods' range, as % of their mean": 7, "the resistivity over the number of defects for each 100 of all the sites, µΩ·cm": {"r²SCAN": 0.3, "PBEsol": 0.33, "LDA": 0.33}, "the relaxed cells, in PBEsol": {"density, g/cm³": 8.42, "the perfect crystal's density, g/cm³": 8.06, "swelling over the perfect crystal with as many sites, % by volume (unsure by 0.5 points or more)": -3.9, "the largest principal strain of any cell against the perfect crystal, at equal volumes, % (unsure by up to 2 points)": 0.2, "rms move of the atoms from their sites, Å": 0.06, "shortest and typical distance from an atom of the first element to the nearest of the second, Å": {"Al–Al": [2.86, 2.89], "Al–Si": [2.87, 2.91], "Al–Ru": [2.49, 2.53], "Si–Si": [2.92, 2.96], "Si–Ru": [2.44, 2.47], "Ru–Ru": [2.76, 2.86]}}, "the first cell": {"vectors, Å": [[0.0, -11.743, 5.871], [2.947, -5.874, -11.748], [14.708, 2.934, 2.932]], "atoms, Å": [["Al", 4.4, -10.29, -7.36], ["Al", 4.41, -13.24, -1.44], ["Al", 4.42, -7.32, -7.31], ["Al", 4.4, -7.31, -4.39], ["Al", 4.42, -7.35, -1.46], ["Al", 4.42, -7.31, 1.43], ["Al", 4.42, -4.41, -7.33], ["Al", 4.45, -4.39, -4.43], ["Al", 4.4, -4.4, 1.46], ["Al", 4.44, -13.24, 1.43], ["Al", 4.43, -1.49, 1.48], ["Al", 7.39, -13.21, -4.37], ["Al", 7.34, -13.2, -1.48], ["Al", 7.39, -10.29, 1.48], ["Al", 7.34, -7.34, -7.38], ["Al", 7.36, -7.31, 4.43], ["Al", 10.26, -13.2, -4.45], ["Al", 7.34, -4.36, -4.37], ["Al", 7.4, -4.4, -1.49], ["Al", 10.32, -10.31, -7.32], ["Al", 7.33, -13.19, 1.44], ["Al", 10.33, -10.28, -4.43], ["Al", 10.28, -10.27, 1.47], ["Al", 10.3, -7.38, -4.38], ["Al", 10.28, -7.31, -1.51], ["Al", 10.33, -4.41, -7.35], ["Al", 10.26, -4.42, -1.48], ["Al", 10.32, -1.5, -1.46], ["Al", 13.23, -10.29, -4.38], ["Al", 13.26, -10.31, -1.48], ["Al", 13.23, -10.29, 1.44], ["Al", 13.24, -7.34, 1.51], ["Al", 13.24, -7.3, 4.38], ["Al", 13.28, -7.35, 7.3], ["Al", 13.24, -4.42, 1.49], ["Al", 13.22, -4.42, 4.38], ["Al", 16.18, -10.28, -4.41], ["Al", 13.23, -1.45, -4.39], ["Al", 13.19, -1.48, -1.49], ["Al", 13.26, -1.47, 1.46], ["Al", 13.25, -1.5, 4.39], ["Al", 13.25, 1.48, 1.47], ["Al", 16.15, -10.25, -1.47], ["Al", 16.19, -10.27, 1.43], ["Al", 16.21, -7.34, -4.41], ["Al", 16.18, -7.34, -1.5], ["Al", 1.45, -10.29, 4.4], ["Al", 16.2, -4.43, -4.38], ["Al", 16.2, -4.44, -1.5], ["Al", 4.41, -13.23, -7.33], ["Al", 1.43, -4.36, -1.45], ["Al", 1.48, -4.41, 1.47], ["Al", 1.44, -1.46, -1.48], ["Si", 4.42, -16.15, -4.41], ["Si", 4.44, -13.21, -4.4], ["Si", 4.4, -10.24, -4.43], ["Si", 4.41, -10.25, -1.46], ["Si", 4.46, -10.26, 1.47], ["Si", 4.37, -10.28, 4.4], ["Si", 4.41, -7.34, 4.41], ["Si", 4.42, -4.45, -1.47], ["Si", 7.36, -10.23, -7.37], ["Si", 4.37, -1.46, -1.47], ["Si", 7.36, -16.16, -4.42], ["Si", 7.39, -10.33, -4.39], ["Si", 7.36, -10.31, -1.43], ["Si", 7.34, -10.23, 4.37], ["Si", 7.36, -7.32, -4.45], ["Si", 7.35, -7.3, -1.47], ["Si", 7.32, -7.37, 1.52], ["Si", 7.38, -4.41, -7.31], ["Si", 7.32, -4.4, 1.48], ["Si", 7.39, -1.51, -1.49], ["Si", 7.31, -1.47, 1.47], ["Si", 10.27, -7.35, -7.3], ["Si", 10.3, -16.11, -4.38], ["Si", 10.26, -13.26, -1.51], ["Si", 10.32, -10.24, -1.47], ["Si", 10.29, -10.31, 4.38], ["Si", 10.34, -7.38, 1.41], ["Si", 10.29, -7.34, 4.4], ["Si", 13.25, -13.19, -4.41], ["Si", 10.27, -4.46, -4.42], ["Si", 10.32, -4.41, 1.42], ["Si", 10.28, -4.4, 4.43], ["Si", 10.3, -1.42, -4.37], ["Si", 10.32, -1.47, 1.43], ["Si", 13.27, -7.34, -7.35], ["Si", 10.32, 1.46, 1.46], ["Si", 13.25, -13.19, -1.43], ["Si", 13.23, -10.28, 4.39], ["Si", 13.23, -7.38, -4.42], ["Si", 13.23, -7.38, -1.44], ["Si", 13.2, -4.42, -7.35], ["Si", 13.28, -4.36, -4.44], ["Si", 13.23, -4.37, -1.46], ["Si", 16.16, -4.44, -7.34], ["Si", 16.19, -13.19, -1.52], ["Si", 1.52, -13.22, 1.46], ["Si", 1.43, -10.32, -1.51], ["Si", 1.45, -10.28, 1.51], ["Si", 1.47, -7.3, -1.53], ["Si", 1.5, -7.29, 1.51], ["Si", 16.18, -1.48, -4.42], ["Si", 1.46, -4.44, -4.36], ["Si", 4.47, -7.38, -10.28], ["Ru", 0.02, -5.9, 2.92], ["Ru", 2.96, -5.88, -11.65], ["Ru", 2.99, -14.71, -5.8], ["Ru", 2.96, -14.71, -2.97], ["Ru", 3.0, -11.77, -5.8], ["Ru", 3.02, -11.7, -2.91], ["Ru", 2.92, -11.65, 0.03], ["Ru", 2.97, -11.72, 2.91], ["Ru", 2.94, -8.73, -8.85], ["Ru", 2.99, -8.83, -5.84], ["Ru", 2.93, -8.85, -2.85], ["Ru", 2.92, -8.86, 0.02], ["Ru", 2.99, -8.84, 2.9], ["Ru", 2.91, -5.83, -8.87], ["Ru", 2.89, -5.8, -5.87], ["Ru", 2.93, -5.83, -2.91], ["Ru", 2.92, -5.9, -0.02], ["Ru", 3.0, -5.91, 2.99], ["Ru", 2.86, -2.94, -5.85], ["Ru", 2.94, -2.93, -2.95], ["Ru", 2.99, -2.91, -0.05], ["Ru", 2.98, 0.03, 0.01], ["Ru", 5.94, -14.7, -5.89], ["Ru", 5.89, -14.72, -3.01], ["Ru", 5.91, -11.75, -5.83], ["Ru", 5.86, -11.67, -2.96], ["Ru", 5.84, -11.65, -0.02], ["Ru", 5.85, -11.7, 3.01], ["Ru", 5.89, -8.81, -8.8], ["Ru", 5.95, -8.88, -5.79], ["Ru", 5.92, -8.86, -2.91], ["Ru", 5.92, -8.8, -0.01], ["Ru", 5.86, -8.82, 2.97], ["Ru", 5.87, -8.92, 5.86], ["Ru", 5.89, -5.83, -8.88], ["Ru", 5.95, -5.88, -5.88], ["Ru", 5.92, -5.91, -2.91], ["Ru", 5.95, -5.86, 0.0], ["Ru", 5.91, -5.87, 2.92], ["Ru", 5.94, -2.95, -5.92], ["Ru", 5.84, -2.9, -2.83], ["Ru", 5.93, -2.91, 0.0], ["Ru", 5.95, -2.93, 2.96], ["Ru", 5.92, -0.02, -0.06], ["Ru", 8.83, -14.73, -2.93], ["Ru", 8.74, -11.73, -5.92], ["Ru", 8.85, -11.69, -2.88], ["Ru", 8.87, -11.73, -0.03], ["Ru", 8.8, -11.71, 3.05], ["Ru", 8.79, -8.81, -5.87], ["Ru", 8.72, -8.83, -2.91], ["Ru", 8.79, -8.77, -0.03], ["Ru", 8.84, -8.73, 2.94], ["Ru", 8.85, -8.9, 5.83], ["Ru", 8.87, -5.84, -8.88], ["Ru", 8.86, -5.87, -5.91], ["Ru", 8.81, -5.9, -2.98], ["Ru", 8.81, -5.9, 0.1], ["Ru", 8.87, -5.83, 2.89], ["Ru", 8.94, -2.92, -5.85], ["Ru", 8.85, -2.88, -2.96], ["Ru", 8.8, -2.91, 0.08], ["Ru", 8.82, -2.91, 2.89], ["Ru", 8.76, 0.01, 0.11], ["Ru", 11.83, -14.73, -3.02], ["Ru", 11.83, -11.79, -5.9], ["Ru", 11.76, -11.85, -2.89], ["Ru", 11.7, -11.81, -0.04], ["Ru", 11.73, -11.72, 2.95], ["Ru", 11.8, -8.75, -5.95], ["Ru", 11.76, -8.81, -2.92], ["Ru", 11.73, -8.8, -0.02], ["Ru", 11.72, -8.82, 3.01], ["Ru", 11.68, -8.82, 5.89], ["Ru", 11.79, -5.96, -8.79], ["Ru", 11.81, -5.86, -5.86], ["Ru", 11.84, -5.85, -2.98], ["Ru", 11.78, -5.88, -0.04], ["Ru", 11.65, -5.88, 2.91], ["Ru", 11.71, -5.9, 5.83], ["Ru", 11.83, -2.95, -5.94], ["Ru", 11.74, -3.01, -3.05], ["Ru", 11.74, -2.97, 0.01], ["Ru", 11.65, -2.94, 2.92], ["Ru", 11.69, 0.05, 0.0], ["Ru", 11.68, 0.03, 2.94], ["Ru", 14.66, -14.7, -2.87], ["Ru", 14.7, -11.84, -2.94], ["Ru", 14.75, -11.84, -0.02], ["Ru", 14.75, -11.75, 2.96], ["Ru", 14.64, -8.78, -5.9], ["Ru", 14.66, -8.76, -2.95], ["Ru", 14.7, -8.77, 0.0], ["Ru", 14.75, -8.83, 2.97], ["Ru", 14.72, -8.84, 5.79], ["Ru", 14.63, -5.84, -5.91], ["Ru", 14.59, -5.87, -2.95], ["Ru", 14.7, -5.87, -0.02], ["Ru", 14.85, -5.88, 2.9], ["Ru", 14.77, -5.88, 5.81], ["Ru", 14.74, -2.96, -5.92], ["Ru", 14.69, -2.94, -2.96], ["Ru", 14.72, -2.96, -0.05], ["Ru", 14.75, -3.0, 2.91], ["Ru", 14.7, 0.02, -0.09], ["Ru", 14.69, 0.05, 2.97]]}, "run_times": ["relaxations with the learned potential PET-MAD, and not DFT, 4 runs (212 atoms): 21 to 30 s each on 4 vCPUs (AMD EPYC).", "PBEsol relaxation, in VASP, 4 runs (212 atoms): 563 to 4,396 s each on 32 vCPUs (AMD EPYC, Intel Xeon).", "r²SCAN single point with optical matrix elements, in VASP, 6 runs (212 atoms): 1,839 to 2,964 s each on 32 vCPUs (AMD EPYC, Intel Xeon).", "PBEsol single point with optical matrix elements, in VASP, 6 runs (212 atoms): 965 to 2,523 s each on 32 vCPUs (AMD EPYC, Intel Xeon).", "LDA single point with optical matrix elements, in VASP, 6 runs (212 atoms): 1,589 to 1,999 s each on 32 vCPUs (AMD EPYC)."]}